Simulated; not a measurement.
{"formula": "CaWO4", "space_group": "I4_1/a", "property": "the optical frequencies, with the atoms that move in each", "method": {"name": "lattice dynamics at Γ, starting from the crystal as relaxed in BLYP", "program": "our DFT code", "run_in": "BLYP", "as_run": ["Our DFT code calculated the vibrations at Γ by perturbation theory in BLYP, for the relaxed crystal."], "in_general": "The harmonic frequencies at the zone centre of the primitive cell are calculated in the ground state's own method and magnetic order, for a metal or an insulator. They leave out the longitudinal shift, anharmonicity and the rest of the zone, so they can't show that a crystal is stable. Against 15 or more crystals' measurements, r²SCAN's and HSE06's highest frequency was typically 2 or 3% off, more if soft. Our DFT code gives the force constants, or VASP the forces on displaced atoms, from which our own scripts take them. The scripts impose the crystal's symmetry and the acoustic sum rule, and find the modes."}, "notes": ["Our DFT code calculated the vibrations at Γ by perturbation theory in BLYP, for the relaxed crystal."], "values": {"lowest_optical_vibration_at_Γ_in_cm⁻¹": 88, "highest_vibration_at_Γ_without_the_longitudinal_shift_in_cm⁻¹": 875}, "structure": {"origin_choice": 2, "cell": {"a": 5.361, "c": 11.68}, "sites": [["Ca", "4a", 0, 0.25, 0.125], ["W", "4b", 0, 0.25, 0.625], ["O", "16f", 0.1459, 0.0071, 0.7093]], "relaxed_in": "BLYP", "starting_structure": "a measured one from the Crystallography Open Database"}, "notes_on_the_results": {"notes": ["Optical vibrations at Γ in cm⁻¹, each with the element that has the largest share of its kinetic energy: 88 (84% W), 107 (×2, 79% W), 139 (×2, 83% O), 150 (79% Ca), 164 (×2, 97% Ca), 169 (×2, 75% Ca), 185 (96% Ca), 190 (100% O), 228 (86% O), 239 (×2, 97% O), 261 (100% O), 279 (×2, 89% O), 305 (98% O), 310 (100% O), 377 (97% O), 377 (×2, 95% O), 404 (100% O), 405 (98% O), 748 (90% O), 755 (×2, 87% O), 758 (×2, 88% O), 800 (87% O), 875 (100% O), 875 (100% O). In a polar crystal these are the transverse frequencies.", "Each element's frequency in cm⁻¹, if one of its atoms moved in every primitive cell, all in step, with the other atoms held, as a root mean square over sites and directions: Ca 166, W 285 and O 499. The root mean square of all the frequencies at Γ, with the three acoustic ones as zero, is 429 cm⁻¹."]}, "run_times": {"this_calculation": ["Our DFT code, BLYP DFPT Γ-point phonons with their ground state (12 atoms, 75 k-points): 29 s on 16 vCPUs (Intel Xeon)."]}}